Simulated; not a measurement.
{"material": "amorphous SiO₂/largely crystalline HfO₂ with an oxide layer of 75% Nb and 25% Y", "family": "dipole layers between amorphous silica and largely crystalline hafnia", "design": {"dopant": "Y", "codopant": "Nb", "share": 75}, "added_cations_1e14_per_cm2": {"Nb": 5.44, "Y": 1.81}, "method": "Learned potentials made this structure. NEP89 quenched the two films, and PET-MAD relaxed them, and then, with every mass set to 25 u, melted the middle of the stack at 5000 K, held it at 3200 K for 4.5 ps, cooled it to 1400 K in 9 ps and then to 100 K, and relaxed it. r²SCAN at 500 eV (PAW, Γ point, dipole correction) then relaxed it for up to 12 steps, towards 0.12 eV/Å. Atoms tagged 0 stayed where the potentials put them, and those tagged 2 moved as one body. The undoped stacks' and crystalline oxides' values were calculated beforehand in the DFT code, with the same PAW files. A threshold shift is the vacuum step of a blank, which is the same stack with a layer of HfO₂, less this stack's.", "check_against_measurements": "This method missed its check: for six elements, differences between mean shifts were 0.32 V off, where 0.25 was allowed and predicting no change gives 0.44. That supports a large change's direction, and not its size. The other quantities are unchecked. No measured shift was compared for Nb. Measured with Y alone, in other stacks: −0.14 V for 0.1 nm of its oxide, and −0.22 V for 0.7 nm (Zheng et al., IEEE Transactions on Electron Devices, 2022).", "limits": "There is no silicon channel, gate metal or fixed charge, and the layer was put at the interface by hand. The potentials have no explicit long-range electrostatics. PET-MAD's energies favour large dipoles more than r²SCAN's do, so it probably exaggerates differences between layers. The slab's free faces can set its gap. The melt's height is fixed by an assumed volume for each oxide, which the added thickness mostly repeats.", "note": "This is one small glass. Its step scatters from glass to glass by 0.6 to 1.2 V, depending on the layer, so only the mean of many is a prediction. A state's shares are as the DFT code divides it among the atoms, and another division would give other shares.", "zero_of_the_shifts": "The blank only adds HfO₂ to HfO₂, which should shift nothing, yet its vacuum step lies 0.26 ± 0.05 V from that of the stack with no layer, for an unknown cause. So the zero of these shifts is unsure by about that much, and those from the blank were mostly more negative than the measured ones. This layer's mean shift is negative from the blank and positive from the stack with no layer, so the calculation doesn't show which way it moves a threshold.", "threshold_shift_of_all_cells_V": {"mean": -0.268, "standard_error": 0.062, "cells": 126, "mean_from_the_stack_with_no_layer": 0.007}, "r2SCAN": {"vacuum_step_hafnia_less_silica_eV": -1.905, "slab_gap_eV": 3.116, "highest_filled_state_shares": {"O": 0.95, "Si": 0.03, "Hf": 0.01, "Y": 0.01, "Nb": 0.0}, "lowest_empty_state_shares": {"O": 0.34, "Si": 0.0, "Hf": 0.06, "Y": 0.0, "Nb": 0.59}, "threshold_shift_V": 0.907, "largest_force_left_eV_per_angstrom": 0.505, "dopants": {"Nb": {"effective_coordination_number": 4.74, "oxygen_bond_angstrom": 1.941, "share_of_its_oxygens_on_Si": 0.17, "share_of_its_oxygens_on_Hf": 0.83}, "Y": {"effective_coordination_number": 5.18, "oxygen_bond_angstrom": 2.231, "share_of_its_oxygens_on_Si": 0.92, "share_of_its_oxygens_on_Hf": 0.42}}, "Si_O_Si_bridges": 39, "oxygens_on_one_Si": 18, "O_O_bonds": 0}, "structure_from_the_learned_potentials": {"cell_angstrom": [10.5, 10.5, 30.0], "elements": "O O Si Si Si Si O Si O O O Si O O O O O O O O Si Si Si Si O O O O O O O Si O O O O O O Si O Si O O O Si Si Si Si O O Si Si Si O O O Si O O O O O O Si Si Si O O O O O O Hf O O O Hf O Hf O O Hf Hf O Hf O O O O Hf O Hf Hf O O O O O O O O O O O O O O O O Hf O O Hf Hf O Hf O O O O Hf Hf Hf O Hf Hf Hf Hf O O O O O O Hf O O O O Hf Hf O O Hf O O O O Y Y Nb O O O O Nb O Nb O Nb Nb O O Nb O O O O O O", "tags": "01000011111001110101001001000010001001101101101111101111101100010011000011211122222122212221112211222121211111121222211212121221121122211211212111111111111111111111111111", "positions_angstrom": [[1.488, 1.186, 7.115], [3.4, 1.501, 9.833], [5.208, 3.607, 6.459], [2.001, 6.512, 8.68], [0.108, 1.765, 7.809], [2.524, 10.424, 6.889], [0.958, 4.626, 13.035], [8.759, 2.611, 13.081], [4.623, 7.253, 11.493], [2.68, 10.387, 14.565], [5.475, 0.615, 14.72], [10.142, 4.735, 8.109], [2.964, 9.984, 8.408], [9.652, 10.285, 10.564], [4.375, 9.651, 10.524], [7.512, 1.785, 13.819], [0.076, 7.246, 5.315], [9.726, 6.573, 12.451], [6.92, 10.474, 6.327], [4.889, 9.275, 13.077], [5.449, 0.636, 6.661], [6.545, 5.991, 6.6], [4.731, 5.718, 11.926], [3.738, 6.014, 6.324], [5.057, 3.62, 8.075], [6.831, 3.713, 9.721], [7.717, 6.801, 5.845], [5.443, 2.107, 5.982], [2.614, 6.814, 5.491], [1.752, 9.341, 5.957], [2.188, 7.14, 10.096], [5.653, 4.68, 9.138], [9.348, 0.839, 7.3], [1.266, 7.563, 7.684], [8.496, 7.951, 10.604], [9.539, 5.99, 7.289], [3.376, 6.123, 7.909], [1.458, 0.681, 11.455], [8.089, 4.259, 10.515], [9.103, 8.836, 6.43], [4.09, 8.733, 11.839], [0.607, 1.857, 9.356], [10.342, 3.314, 7.329], [9.098, 3.825, 14.049], [6.335, 1.972, 14.947], [9.23, 7.217, 6.244], [1.9, 1.81, 10.363], [4.083, 5.238, 17.218], [4.822, 5.017, 10.458], [9.28, 4.499, 9.463], [2.276, 3.832, 12.568], [4.172, 0.146, 9.286], [10.456, 0.266, 11.88], [8.444, 3.14, 11.605], [7.632, 5.623, 11.27], [0.062, 9.548, 13.0], [8.255, 6.99, 11.88], [7.96, 9.428, 8.524], [2.001, 3.254, 11.085], [7.177, 10.111, 11.222], [6.523, 4.466, 6.033], [3.907, 4.44, 5.896], [3.986, 0.092, 6.142], [8.232, 9.504, 10.182], [1.427, 7.761, 6.067], [8.323, 10.082, 7.098], [3.225, 5.186, 12.386], [2.545, 8.545, 12.431], [5.176, 6.732, 6.134], [1.083, 5.178, 8.72], [6.45, 5.825, 8.251], [5.37, 0.556, 8.281], [7.706, 3.442, 20.6], [3.533, 8.318, 20.326], [7.528, 4.289, 22.862], [9.832, 1.437, 12.807], [3.591, 1.641, 14.986], [7.296, 1.835, 19.232], [7.529, 8.07, 24.241], [0.534, 6.823, 22.66], [4.029, 4.295, 22.872], [5.779, 5.406, 23.146], [4.027, 8.073, 24.247], [1.163, 7.133, 14.195], [5.779, 0.162, 23.154], [0.529, 4.294, 22.872], [9.278, 1.524, 24.634], [5.699, 10.434, 20.953], [2.278, 1.529, 24.641], [4.028, 2.825, 24.265], [5.779, 1.526, 24.632], [7.569, 6.582, 20.12], [6.486, 6.282, 14.905], [1.223, 2.885, 19.057], [2.279, 9.221, 24.678], [2.279, 3.974, 24.685], [4.859, 6.114, 16.145], [7.391, 7.603, 13.115], [9.275, 3.969, 24.683], [0.532, 9.548, 22.862], [4.021, 1.576, 22.678], [8.218, 6.919, 18.035], [2.277, 6.779, 24.625], [4.317, 1.609, 16.912], [7.527, 1.571, 22.676], [9.365, 0.359, 21.041], [9.346, 3.26, 17.406], [6.949, 1.906, 16.516], [5.138, 9.668, 18.066], [3.879, 2.648, 21.044], [10.447, 5.144, 16.182], [4.017, 6.824, 22.661], [7.601, 10.26, 20.319], [0.531, 8.071, 24.246], [5.781, 9.217, 24.673], [2.279, 0.167, 23.159], [7.529, 9.544, 22.855], [8.101, 8.407, 20.395], [6.534, 8.192, 15.844], [4.027, 9.548, 22.862], [0.999, 3.793, 17.304], [0.528, 2.824, 24.266], [3.809, 10.13, 19.566], [9.28, 6.774, 24.614], [0.576, 4.53, 20.414], [9.279, 5.405, 23.146], [2.278, 5.411, 23.15], [0.603, 1.463, 20.475], [4.347, 1.663, 19.381], [5.782, 3.971, 24.684], [5.738, 5.912, 21.006], [2.428, 0.515, 20.937], [5.777, 6.777, 24.612], [0.53, 1.576, 22.679], [7.529, 2.822, 24.262], [2.423, 5.642, 20.95], [5.731, 3.342, 20.973], [9.277, 9.214, 24.671], [1.714, 1.879, 16.298], [10.082, 5.565, 14.268], [9.28, 0.161, 23.155], [8.525, 6.387, 15.271], [7.527, 6.818, 22.658], [8.712, 1.382, 17.546], [3.664, 6.016, 18.607], [9.735, 0.607, 16.121], [2.776, 4.462, 16.712], [2.78, 2.716, 13.565], [6.82, 9.78, 13.323], [1.42, 6.642, 11.933], [6.564, 8.532, 17.677], [7.776, 9.963, 18.22], [0.289, 5.232, 18.641], [9.12, 5.374, 21.027], [2.009, 3.163, 21.239], [4.01, 6.576, 20.37], [5.078, 4.067, 17.916], [1.467, 9.001, 14.141], [0.918, 9.117, 15.99], [0.999, 0.246, 16.965], [5.534, 2.317, 17.985], [9.703, 2.952, 20.665], [7.662, 4.656, 19.061], [8.636, 5.254, 17.16], [5.662, 5.516, 13.223], [7.12, 4.771, 16.289], [2.356, 10.227, 18.2], [5.192, 3.065, 14.842], [5.917, 7.346, 19.001], [10.402, 0.683, 18.588]]}, "structure_after_r2SCAN": {"cell_angstrom": [10.5, 10.5, 30.0], "elements": "O O Si Si Si Si O Si O O O Si O O O O O O O O Si Si Si Si O O O O O O O Si O O O O O O Si O Si O O O Si Si Si Si O O Si Si Si O O O Si O O O O O O Si Si Si O O O O O O Hf O O O Hf O Hf O O Hf Hf O Hf O O O O Hf O Hf Hf O O O O O O O O O O O O O O O O Hf O O Hf Hf O Hf O O O O Hf Hf Hf O Hf Hf Hf Hf O O O O O O Hf O O O O Hf Hf O O Hf O O O O Y Y Nb O O O O Nb O Nb O Nb Nb O O Nb O O O O O O", "tags": "01000011111001110101001001000010001001101101101111101111101100010011000011211122222122212221112211222121211111121222211212121221121122211211212111111111111111111111111111", "positions_angstrom": [[1.488, 1.186, 7.115], [3.434, 1.516, 9.816], [5.208, 3.607, 6.459], [2.001, 6.512, 8.68], [0.108, 1.765, 7.809], [2.524, 10.424, 6.889], [1.164, 4.611, 13.092], [8.887, 2.589, 12.982], [4.199, 7.24, 11.807], [2.654, 10.463, 14.911], [5.707, 0.588, 14.876], [10.142, 4.735, 8.109], [2.964, 9.984, 8.408], [9.686, 10.272, 10.566], [4.388, 9.635, 10.531], [7.75, 1.648, 13.758], [0.076, 7.246, 5.315], [10.016, 6.664, 12.309], [6.92, 10.474, 6.327], [5.012, 9.365, 13.096], [5.449, 0.636, 6.661], [6.545, 5.991, 6.6], [4.808, 5.722, 11.965], [3.738, 6.014, 6.324], [5.057, 3.62, 8.075], [6.772, 3.728, 9.811], [7.717, 6.801, 5.845], [5.443, 2.107, 5.982], [2.614, 6.814, 5.491], [1.752, 9.341, 5.957], [2.127, 7.174, 10.088], [5.653, 4.68, 9.138], [9.348, 0.839, 7.3], [1.266, 7.563, 7.684], [8.56, 7.924, 10.495], [9.539, 5.99, 7.289], [3.376, 6.123, 7.909], [1.546, 0.577, 11.362], [8.113, 4.217, 10.51], [9.103, 8.836, 6.43], [4.077, 8.881, 11.934], [0.608, 1.849, 9.353], [10.342, 3.314, 7.329], [9.138, 3.872, 13.899], [6.548, 1.983, 14.841], [9.23, 7.217, 6.244], [1.918, 1.777, 10.323], [4.193, 5.638, 17.064], [4.892, 5.267, 10.413], [9.25, 4.436, 9.415], [2.376, 3.697, 12.547], [4.172, 0.146, 9.286], [10.537, 0.256, 11.847], [8.432, 3.014, 11.516], [7.858, 5.583, 11.338], [0.016, 9.631, 13.073], [8.494, 6.999, 11.801], [7.96, 9.428, 8.524], [1.983, 3.214, 11.066], [7.23, 10.058, 11.226], [6.523, 4.466, 6.033], [3.907, 4.44, 5.896], [3.986, 0.092, 6.142], [8.276, 9.493, 10.156], [1.427, 7.761, 6.067], [8.323, 10.082, 7.098], [3.435, 4.949, 12.43], [2.534, 8.877, 12.543], [5.176, 6.732, 6.134], [1.083, 5.178, 8.72], [6.45, 5.825, 8.251], [5.37, 0.556, 8.281], [8.112, 3.593, 20.446], [4.018, 8.605, 20.138], [7.891, 4.532, 22.578], [10.103, 1.574, 12.692], [3.827, 1.706, 14.949], [7.671, 2.053, 19.028], [7.892, 8.313, 23.957], [0.897, 7.066, 22.375], [4.392, 4.538, 22.587], [6.142, 5.649, 22.861], [4.39, 8.316, 23.962], [1.283, 7.213, 14.212], [6.142, 0.405, 22.869], [0.892, 4.537, 22.587], [9.641, 1.767, 24.349], [6.041, 10.789, 20.732], [2.641, 1.772, 24.357], [4.391, 3.068, 23.981], [6.142, 1.769, 24.347], [7.819, 6.699, 19.901], [6.685, 6.39, 14.826], [1.573, 3.111, 18.856], [2.642, 9.464, 24.394], [2.642, 4.217, 24.4], [5.01, 6.334, 15.884], [7.631, 7.622, 13.048], [9.638, 4.212, 24.399], [0.894, 9.791, 22.577], [4.384, 1.819, 22.394], [8.599, 7.018, 17.899], [2.64, 7.022, 24.34], [4.748, 2.332, 16.741], [7.89, 1.814, 22.392], [9.688, 0.496, 20.732], [9.605, 3.451, 17.281], [7.254, 2.186, 16.348], [5.655, 9.825, 18.04], [4.265, 2.956, 20.789], [10.669, 5.218, 15.954], [4.38, 7.067, 22.376], [7.881, 10.607, 19.969], [0.894, 8.314, 23.962], [6.144, 9.46, 24.389], [2.642, 0.41, 22.874], [7.892, 9.787, 22.57], [7.82, 8.662, 19.76], [6.896, 8.296, 15.782], [4.39, 9.791, 22.577], [1.295, 3.966, 17.084], [0.892, 3.067, 23.981], [4.247, 10.436, 19.357], [9.643, 7.017, 24.329], [0.975, 4.738, 20.167], [9.642, 5.648, 22.861], [2.641, 5.654, 22.866], [0.961, 1.658, 20.192], [4.802, 1.974, 19.138], [6.145, 4.214, 24.4], [6.038, 6.134, 20.757], [2.774, 0.718, 20.668], [6.14, 7.02, 24.327], [0.893, 1.819, 22.394], [7.892, 3.065, 23.977], [2.827, 5.84, 20.64], [6.143, 3.58, 20.795], [9.64, 9.458, 24.387], [2.115, 2.14, 16.196], [10.188, 5.57, 14.075], [9.643, 0.404, 22.87], [8.712, 6.409, 15.198], [7.89, 7.061, 22.373], [9.081, 1.515, 17.216], [3.621, 6.642, 18.222], [10.215, 0.952, 15.793], [2.991, 4.758, 16.491], [2.876, 2.497, 13.441], [6.987, 9.774, 13.339], [1.885, 6.686, 12.057], [7.026, 8.633, 17.618], [8.231, 10.223, 17.877], [0.612, 5.417, 18.405], [9.438, 5.594, 20.742], [2.381, 3.374, 21.02], [4.369, 6.856, 19.962], [5.122, 4.611, 18.048], [1.414, 9.06, 14.226], [0.886, 9.132, 16.057], [1.429, 0.383, 16.714], [5.967, 2.944, 17.858], [10.097, 3.155, 20.486], [7.844, 4.769, 18.877], [8.891, 5.35, 16.982], [5.869, 5.62, 13.142], [7.24, 4.862, 16.259], [2.838, 10.484, 17.929], [5.429, 3.03, 14.39], [6.118, 7.245, 18.591], [10.811, 0.913, 18.291]]}, "run_times": ["melt and quench of 2 cells with the learned potential PET-MAD, 64 runs (170 atoms): 3,307 to 7,091 s each on 4 vCPUs (AMD EPYC, Intel Xeon).", "r²SCAN relaxation, 127 runs (170 atoms): 112 to 1,051 s each on 16 vCPUs (AMD EPYC, Intel Xeon).", "HSE06 single point, 4 runs (170 atoms): 429 to 949 s each on 16 vCPUs (AMD EPYC, Intel Xeon)."]}